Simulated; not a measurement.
{"formula": "AgRuO3", "space_group": "Pmmm", "property": "plasma frequency and Fermi velocity", "method": {"name": "r²SCAN", "program": "The DFT code and BoltzTraP2 26.3.1", "known_error": "In our tests on 28 metals, its plasma frequencies missed the measured ones by 13% in the median and were mostly too high, most of all in the magnets Fe and FeSn, at 1.7 and 2.6 times the measured."}, "notes": ["BoltzTraP2 interpolated the bands from 285 irreducible k-points. The sums over the Fermi surface are at 300 K, without spin–orbit coupling. The plasma frequency is Drude's, unscreened. All electrons are taken to have one mean free path λ, which isn't calculated. Correlations that make electrons heavier are left out.", "These are the figures of the magnetic order that is given, and can change much with that order.", "The remaining notes are on the crystal's structure and ground state.", "Without a U, r²SCAN can turn an insulating oxide or halide with moments into a metal.", "r²SCAN can give a metal moments that are too large, or that the real one lacks, and can choose the wrong order."], "caution": "The crystal's structure or ground state is in some doubt; see the notes after the results.", "structure": {"cell": {"a": 3.056, "b": 3.669, "c": 5.344}, "sites": [["Ag", "1a", 0, 0, 0], ["Ru", "1h", 0.5, 0.5, 0.5], ["O", "1d", 0.5, 0, 0.5], ["O", "2r", 0, 0.5, 0.2542]], "relaxed_in": "r²SCAN", "starting_structure": "a calculated one from the Alexandria database"}, "values": {"plasma_frequency_eV": 2.92, "rms_fermi_velocity_1e5_m_per_s": 2.9, "resistivity_times_mean_free_path_1e-16_ohm_m2": 17.8, "lowest_plasma_frequency_eV": 2.63, "highest_plasma_frequency_eV": 3.41, "resistivity_times_mean_free_path_along_best_axis_1e-16_ohm_m2": 15.1, "resistivity_times_mean_free_path_along_worst_axis_1e-16_ohm_m2": 20.6}, "ground_state": {"method": "r²SCAN", "program": "dft", "energy_above_hull_meV_per_atom": 14, "magnetic_order": "antiferromagnetic"}, "notes_on_the_results": {"notes": ["The plasma frequency is 3.41 eV along b, 2.67 along a and 2.63 along c, with a root mean square of 2.92. On their own k-mesh, these sums have 0.47 states per eV and atom at the Fermi level.", "The resistivity times λ is 15.1 × 10⁻¹⁶ Ω m² along b, 18.5 along a and 20.6 along c, with a harmonic mean of 17.8.", "The remaining notes are on the crystal's structure and ground state.", "The crystal lies 14 meV per atom above another structure of this formula, one from our own calculations in space group R-3c.", "The ground state leaves out spin–orbit coupling, which is strong on Ru, and can change or remove the moments, and with them the order and any gap."]}, "run_times": {"this_property": ["r²SCAN single point with band energies, 3 runs (10 atoms, 768 k-points, spin-polarised): from 12 s (bands at 123 k-points) to 43 s (bands at 320 k-points) on 16 vCPUs, summing to 87 s.", "BoltzTraP2, band interpolation and Boltzmann transport, 2 runs (10 atoms, 8 bands): 5 s (123 irreducible k-points) and 6 s (285 irreducible k-points) on 4 vCPUs (AMD EPYC).", "Together these used 24 vCPU-minutes."]}}